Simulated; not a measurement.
{"formula": "Ca3Rh4Sn13", "space_group": "Pm-3n", "property": "Bader charges", "method": {"name": "r²SCAN, with Bader's analysis of the density", "program": "our DFT code", "known_error": "In our tests on over 100 crystals, our DFT code's and VASP's mean charges of an element differed by 0.01 e in the median, and by about 0.3 e at most, in perchlorates, where our DFT code's match a calculation with all the electrons."}, "notes": ["Sites are numbered by element in the order of the structure's list, and are given only where an element's atoms differ by 0.05 e or more.", "A Bader charge is not an oxidation state: in a salt it's usually smaller, and in an alloy it also counts how the atoms share the space.", "Our own script averages the atoms' charges, and gives any maximum of the density on a bond between two like atoms of a non-metal or metalloid to those atoms.", "Electrons between the atoms, as in an electride, count as an atom's unless the density has a maximum there.", "The values leave out spin–orbit coupling."], "values": {"mean_charges_e": {"Ca": 1.39, "Rh": -1.07, "Sn": 0.01}, "charges_of_unlike_sites_e": {"Sn1": -0.15, "Sn2": 0.02}, "mean_basin_volumes_Å3": {"Ca": 14.4, "Rh": 22.0, "Sn": 25.6}}, "structure": {"cell": {"a": 9.75}, "sites": [["Ca", "6c", 0.25, 0, 0.5], ["Rh", "8e", 0.25, 0.25, 0.25], ["Sn", "2a", 0, 0, 0], ["Sn", "24k", 0, 0.1536, 0.3042]], "relaxed_in": "r²SCAN", "starting_structure": "a calculated one from the Materials Project"}, "ground_state": {"method": "r²SCAN", "program": "our DFT code", "energy_above_hull_meV_per_atom": 0, "magnetic_order": "none"}, "run_times": {"this_property": ["Our DFT code, r²SCAN single point with Bader charges (40 atoms, 5×5×5 k-mesh): 47 s on 16 vCPUs (AMD EPYC)."]}}